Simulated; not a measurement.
{"series": "TiBr4* + AlH3* → AlH3Br* + TiBr3*, on the clean faces of conductors", "what_changes": "the face", "about": "These values are gathered from the members' own records, and the series may have further members that aren't given here. A pair of members is compared in the methods that have both. The methods disagree on it if two put it in opposite orders, each by more than any stated margin, and it's otherwise too close to tell if one is within that margin. Signs are counted likewise. A percentage is null where the mean size is within the margin. Agreement between methods doesn't show that they're right.", "quantities": [{"quantity": "the reaction's energy, in eV", "methods_and_checks": ["Plane-wave PAW DFT. rev-vdW-DF2 made the structures and vibrations, from starts that learned potentials proposed, and r²SCAN+rVV10, optB88-vdW and RPBE are single points on those structures. optB88-vdW is close kin to rev-vdW-DF2, so their agreement shows little, and RPBE has no dispersion, so it binds large fragments too weakly. A star marks what is adsorbed. Each fragment is alone in its cell on a clean face, where a film that grows is crowded and rough. Energies are electronic, with no zero-point energy unless they say so. Against 9 binding energies of H, O and small molecules on Ru, Rh and Ir, derived from measurements, the mean absolute error was 0.33 eV (29% of the mean size) in rev-vdW-DF2, 0.49 (43%) in r²SCAN+rVV10, 0.33 (29%) in optB88-vdW and 0.29 (25%) in RPBE. In rev-vdW-DF2, all of them were too strong. RPBE's error is mostly that of NH₃ and two alkanes, which it binds too weakly or not at all. In rev-vdW-DF2, 7 differences between them of over 0.2 eV (0.61 on average) were 25% off, and 100% had the right sign. So rev-vdW-DF2 missed our pass mark (0.2 eV and 25%, with differences under 50% off and 85% right in sign). Trends between faces are barely tested. No measured case had a halogen, a precursor or a large ligand, or was on Mo or a compound. In all 26 whole reactions that were checked against tabulated enthalpies (of metal halides, carbonyls and RuO₄), all four methods put the way from the gaseous precursor to the film too far uphill, by a mean 1.6 to 1.9 eV a molecule (47% to 57% of the mean size). Their spread doesn't show this error, and how it's shared among the steps is unknown."], "members": [{"member": "Al₃Ti(110)", "note": "TiBr4* has a moment in r²SCAN+rVV10 that differs from rev-vdW-DF2's by over 2 μB, so that energy may include the slab's own magnetism. TiBr4* had the program's warning on its electronic state: unconfirmed state. TiBr3* has a moment in r²SCAN+rVV10 that differs from rev-vdW-DF2's by over 2 μB, so that energy may include the slab's own magnetism. TiBr3* had the program's warning on its electronic state: unconfirmed state.", "rev-vdW-DF2": 0.09, "r²SCAN+rVV10": 0.01, "optB88-vdW": 0.13, "RPBE": -0.01}, {"member": "γ-TiAl(110)", "note": "AlH3Br* is 0.11 eV higher in rev-vdW-DF2 in the lowest pose found with no bond past the usual limit. TiBr3* has a moment, but r²SCAN+rVV10 would make the whole slab a magnet. So that method ran without spin, and its energy includes rev-vdW-DF2's change with spin, of -0.00 eV. TiBr3* has a moment in RPBE that differs from rev-vdW-DF2's by over 2 μB, so that energy may include the slab's own magnetism.", "rev-vdW-DF2": -0.27, "r²SCAN+rVV10": -0.29, "optB88-vdW": -0.29, "RPBE": -0.49}], "agreement": {"margin": 0.05, "all methods but RPBE": {"on_each_member's_sign": {"agree": 1, "disagree": 0, "too_close_to_tell": 1}, "on_each_pair's_order": {"agree": 1, "disagree": 0}}, "all methods": {"on_each_member's_sign": {"agree": 1, "disagree": 0, "too_close_to_tell": 1}, "on_each_pair's_order": {"agree": 1, "disagree": 0}}, "r²SCAN+rVV10 against rev-vdW-DF2": {"on_each_member's_sign": {"agree": 1, "disagree": 0, "too_close_to_tell": 1}, "on_each_pair's_order": {"agree": 1, "disagree": 0}, "mean_difference": -0.05, "mean_absolute_difference_as_percent_of_the_mean_size": 27.8, "mean_absolute_difference_in_changes_between_members_as_percent_of_their_mean_size": 16.7}, "optB88-vdW against rev-vdW-DF2": {"on_each_member's_sign": {"agree": 2, "disagree": 0}, "on_each_pair's_order": {"agree": 1, "disagree": 0}, "mean_difference": 0.01, "mean_absolute_difference_as_percent_of_the_mean_size": 16.7, "mean_absolute_difference_in_changes_between_members_as_percent_of_their_mean_size": 16.7}, "RPBE against rev-vdW-DF2": {"on_each_member's_sign": {"agree": 1, "disagree": 0, "too_close_to_tell": 1}, "on_each_pair's_order": {"agree": 1, "disagree": 0}, "mean_difference": -0.16, "mean_absolute_difference_as_percent_of_the_mean_size": 88.9, "mean_absolute_difference_in_changes_between_members_as_percent_of_their_mean_size": 33.3}}}, {"quantity": "the barrier, as the rise from the reactants to the highest of them, the top and the products, in eV", "methods_and_checks": ["Plane-wave PAW DFT. rev-vdW-DF2 made the structures and vibrations, from starts that learned potentials proposed, and r²SCAN+rVV10, optB88-vdW and RPBE are single points on those structures. optB88-vdW is close kin to rev-vdW-DF2, so their agreement shows little, and RPBE has no dispersion, so it binds large fragments too weakly. A star marks what is adsorbed. Each fragment is alone in its cell on a clean face, where a film that grows is crowded and rough. Energies are electronic, with no zero-point energy unless they say so. Against 15 barriers of small molecules on Ru, Rh, Ir and NiAl, derived from measurements (three are those of functionals that match molecular beams, one of them RPBE), the mean absolute error was 0.41 eV (46% of the mean size) in rev-vdW-DF2, 0.50 (55%) in r²SCAN+rVV10, 0.35 (39%) in optB88-vdW and 0.16 (18%) in RPBE. On average rev-vdW-DF2 put the 7 from the gas 0.56 eV (77%) too low, the 5 splittings on the surface 0.29 eV (31%) too low and the 3 recombinations 0.28 eV (22%) too high. In rev-vdW-DF2, 29 differences between them of over 0.2 eV (0.87 on average) were 58% off, and 86% had the right sign. So rev-vdW-DF2 missed our pass mark (0.2 eV and 25%, with differences under 50% off and 85% right in sign). RPBE met it. Trends between faces are barely tested. No measured case had a halogen, a precursor or a large ligand, or was on Mo or a silicide. In all 26 whole reactions that were checked against tabulated enthalpies (of metal halides, carbonyls and RuO₄), all four methods put the way from the gaseous precursor to the film too far uphill, by a mean 1.6 to 1.9 eV a molecule (47% to 57% of the mean size). Their spread doesn't show this error, and how it's shared among the steps is unknown."], "members": [{"member": "Al₃Ti(110)", "note": "TiBr4* has a moment in r²SCAN+rVV10 that differs from rev-vdW-DF2's by over 2 μB, so that energy may include the slab's own magnetism. TiBr4* had the program's warning on its electronic state: unconfirmed state. TiBr3* has a moment in r²SCAN+rVV10 that differs from rev-vdW-DF2's by over 2 μB, so that energy may include the slab's own magnetism. TiBr3* had the program's warning on its electronic state: unconfirmed state. The top had the program's warning on its electronic state: unconfirmed state.", "rev-vdW-DF2": 0.5, "r²SCAN+rVV10": 0.5, "optB88-vdW": 0.53, "RPBE": 0.55}, {"member": "γ-TiAl(110)", "note": "AlH3Br* is 0.11 eV higher in rev-vdW-DF2 in the lowest pose found with no bond past the usual limit. TiBr3* has a moment, but r²SCAN+rVV10 would make the whole slab a magnet. So that method ran without spin, and its energy includes rev-vdW-DF2's change with spin, of -0.00 eV. TiBr3* has a moment in RPBE that differs from rev-vdW-DF2's by over 2 μB, so that energy may include the slab's own magnetism. ", "r²SCAN+rVV10": 1.14, "optB88-vdW": 0.93, "RPBE": 0.92}]}]}